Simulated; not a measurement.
{"material": "amorphous Hf₀.₇Ti₀.₃O₂ on Si₃Ge", "family": "amorphous insulators on silicon, germanium and other cubic channels", "design": {"channel": "Si3Ge", "host": "Hf", "guest": "Ti", "share": 0.3, "nitrogen": 0}, "what": "one periodic stack of amorphous Hf₀.₇Ti₀.₃O₂ and Si₃Ge(001), with two interfaces", "formula": "Hf26Ti11Ge24O90Si64", "method": "A stack is periodic, with two abrupt interfaces on Si₃Ge(001), and has no native oxide, interlayer, hydrogen or fixed charge. The insulator has just enough extra anions to take the electrons of the faces' cut bonds. The channel is an unstrained, ordered cell of eight atoms, and not a random alloy. The insulator was melted and quenched between the faces by the learned potential PET-MAD, with every mass set to 25 u, under restraints that keep the channel whole, its back bonds free of anions, the anions apart and the film unpolarised. Then r²SCAN relaxed it for up to about eight steps at one k-point, with the channel's inner planes held, and lined up the two sides by the potentials at their atoms. The insulator's edges are medians over 6 cells of the glass alone, which PET-MAD quenched and r²SCAN relaxed. They are from PBE0 with 1/ε∞ of exact exchange, in one snapshot of PET-MAD's zero-point and 300 K vibrations. The channel's edges are HSE06's at r²SCAN's lattice, with the valence edge raised as spin–orbit coupling raises r²SCAN's. The code is our DFT code, but for the channel's lattice and spin–orbit shift and the glass's ε∞, which are VASP's.", "check_against_measurements": {"summary": "This method failed its check, against internal photoemission from one group on 12 channels and photoemission from seven groups on silicon. Between channels, a change in the insulator's conduction edge over the channel's valence edge was 0.68 eV off (root mean square), where 0.5 was allowed and predicting no change gives 0.70. A change of insulator was 0.69 eV off for electrons, against 0.64, and 0.87 for holes, against 0.92. Without silica, both were about twice as far off as predicting no change. Against internal photoemission, the conduction edges of insulators other than silica lay 0.5 eV too low on silicon, on average, and 0.5 eV too high on germanium. Barriers for holes were 0.7 eV too high on average, and Al₂O₃'s and HfO₂'s on silicon 0.9 to 2.3 eV too high. Nine of the alloy channels weren't compared, SiGe among them. The channel's gap, which the barrier for electrons subtracts, is unchecked, as are the density, the permittivity and the bonds.", "properties": {}}, "caveats": ["The potential feels no long-range field, and it sets where the ions near the interface end up, and so the interface's dipole. Melting eight pairs again in r²SCAN moved their mean barriers by up to 0.7 eV, and the standard errors leave that out.", "A stack has a gap if r²SCAN gives it over 0.3 eV at its one k-point. The others are averaged in, and the mean is unsound if they are the majority.", "By our own rule, a cell is partly crystallised if its cations' strongest Bragg peak is over half a perfect crystal's. Glassy ones have 0.15 to 0.4 of it, and some lie between.", "The hybrid's gaps of these glasses can miss those of real films by about 2 eV either way. Silica's is 9.9 eV against a measured 8.9 (Afanas'ev and Stesmans, 2000)."], "against_photoemission": "This very pair wasn't compared. In the check's HfO₂ on Si, the insulator's conduction edge over the channel's valence edge is 0.65 eV below the median of 3 series of measurements (whose values span 0.1 eV), and the barrier for holes is 1.12 eV above the median of 6 series of measurements (whose values span 0.6 eV). In the check's Hf₀.₇Si₀.₃O₂ on Si, the insulator's conduction edge over the channel's valence edge is 0.37 eV below the median of 2 series of measurements (whose values span 0.5 eV), and the barrier for holes is 1.20 eV above the median of 2 series of measurements (whose values span 0.6 eV). In the check's Hf₀.₉Si₀.₁O₂ on Si, the insulator's conduction edge over the channel's valence edge is 0.25 eV below one group's measured value, and the barrier for holes is 0.63 eV above one group's measured value. This design may miss by another amount.", "this_stack": {"electron_barrier_ev": 1.305, "hole_barrier_ev": 3.069, "r2scan_gap_at_one_k_point_ev": 0.982}, "mean_of_all_stacks": {"electron_barrier_ev": 0.998, "hole_barrier_ev": 3.378, "percent_with_a_gap": 80.0}, "partly_crystallised": false, "strongest_bragg_peak_of_the_cations": 0.33, "mean_atom_of_the_channel_faces": {"bonds_to_insulator_anions": 2.0, "bonds_to_insulator_cations": 0.0, "bonds_along_the_face": 0.0, "share_with_under_four_bonds": 0.0}, "largest_force_left_ev_angstrom": 0.067, "quench_ps": 13.8, "structure_from_learned_potential": {"lattice_angstrom": [[10.99, 0.0, 0.0], [0.0, 10.99, 0.0], [0.0, 0.0, 29.581]], "sites_fractional": [["Si", 0.9795, 0.9961, 0.461], ["Si", 0.2652, 0.2654, 0.466], ["Si", 0.0106, 0.5337, 0.4688], ["Si", 0.2204, 0.7367, 0.4641], ["Si", 0.534, 0.0162, 0.4697], ["Si", 0.7328, 0.2304, 0.4696], ["Si", 0.4659, 0.4858, 0.4703], ["Si", 0.776, 0.7912, 0.4634], ["Ge", 0.1148, 0.376, 0.4233], ["Si", 0.381, 0.1229, 0.4237], ["Ge", 0.1175, 0.877, 0.417], ["Si", 0.3713, 0.6298, 0.4215], ["Ge", 0.6184, 0.3772, 0.4255], ["Si", 0.8692, 0.1338, 0.4173], ["Ge", 0.6252, 0.8805, 0.4169], ["Si", 0.8744, 0.6356, 0.4202], ["Si", 0.9994, 0.2516, 0.3726], ["Ge", 0.2537, 0.0028, 0.3735], ["Si", 0.9976, 0.7494, 0.3704], ["Ge", 0.248, 0.5005, 0.3735], ["Si", 0.5004, 0.2497, 0.3743], ["Ge", 0.7521, 0.0043, 0.3697], ["Si", 0.4987, 0.7482, 0.3732], ["Ge", 0.748, 0.5014, 0.3752], ["Si", 0.1236, 0.1264, 0.3251], ["Si", 0.3764, 0.3736, 0.3251], ["Si", 0.1236, 0.6264, 0.3251], ["Si", 0.3764, 0.8736, 0.3251], ["Si", 0.6236, 0.1264, 0.3251], ["Si", 0.8764, 0.3736, 0.3251], ["Si", 0.6236, 0.6264, 0.3251], ["Si", 0.8764, 0.8736, 0.3251], ["Si", 0.9986, 0.0014, 0.2797], ["Si", 0.2514, 0.2486, 0.2797], ["Si", 0.9986, 0.5014, 0.2797], ["Si", 0.2514, 0.7486, 0.2797], ["Si", 0.4986, 0.0014, 0.2797], ["Si", 0.7514, 0.2486, 0.2797], ["Si", 0.4986, 0.5014, 0.2797], ["Si", 0.7514, 0.7486, 0.2797], ["Ge", 0.1236, 0.3736, 0.2332], ["Si", 0.3764, 0.1264, 0.2332], ["Ge", 0.1236, 0.8736, 0.2332], ["Si", 0.3764, 0.6264, 0.2332], ["Ge", 0.6236, 0.3736, 0.2332], ["Si", 0.8764, 0.1264, 0.2332], ["Ge", 0.6236, 0.8736, 0.2332], ["Si", 0.8764, 0.6264, 0.2332], ["Si", 0.9986, 0.2486, 0.1858], ["Ge", 0.2514, 0.0014, 0.1858], ["Si", 0.9986, 0.7486, 0.1858], ["Ge", 0.2514, 0.5014, 0.1858], ["Si", 0.4986, 0.2486, 0.1858], ["Ge", 0.7514, 0.0014, 0.1858], ["Si", 0.4986, 0.7486, 0.1858], ["Ge", 0.7514, 0.5014, 0.1858], ["Si", 0.1236, 0.1264, 0.1393], ["Si", 0.3764, 0.3736, 0.1393], ["Si", 0.1236, 0.6264, 0.1393], ["Si", 0.3764, 0.8736, 0.1393], ["Si", 0.6236, 0.1264, 0.1393], ["Si", 0.8764, 0.3736, 0.1393], ["Si", 0.6236, 0.6264, 0.1393], ["Si", 0.8764, 0.8736, 0.1393], ["Si", 0.0049, 0.0002, 0.0929], ["Si", 0.2509, 0.245, 0.0943], ["Si", 0.0051, 0.4955, 0.0937], ["Si", 0.2483, 0.753, 0.093], ["Si", 0.505, 0.9946, 0.0927], ["Si", 0.7512, 0.2479, 0.0944], ["Si", 0.5036, 0.5004, 0.0919], ["Si", 0.7532, 0.7443, 0.0926], ["Ge", 0.1161, 0.3558, 0.0457], ["Si", 0.3783, 0.1225, 0.0498], ["Ge", 0.1276, 0.8772, 0.0425], ["Si", 0.375, 0.6306, 0.0485], ["Ge", 0.6296, 0.3659, 0.0445], ["Si", 0.8792, 0.1282, 0.0497], ["Ge", 0.6253, 0.8634, 0.0436], ["Si", 0.8925, 0.6275, 0.0481], ["Si", 0.9811, 0.2462, 0.9953], ["Ge", 0.2756, 0.9957, 0.9932], ["Si", 0.9929, 0.7618, 0.9966], ["Ge", 0.2631, 0.4787, 0.0053], ["Si", 0.4753, 0.2608, 0.003], ["Ge", 0.7837, 0.9773, 0.0035], ["Si", 0.4742, 0.7634, 0.9975], ["Ge", 0.7908, 0.4775, 0.0024], ["Ti", 0.1828, 0.4093, 0.8727], ["O", 0.0229, 0.9436, 0.5787], ["O", 0.5221, 0.7126, 0.5915], ["O", 0.5425, 0.7984, 0.6858], ["O", 0.3334, 0.1311, 0.7571], ["O", 0.9557, 0.519, 0.5199], ["O", 0.9839, 0.0385, 0.6741], ["Hf", 0.2555, 0.3022, 0.7603], ["O", 0.4177, 0.3455, 0.7901], ["Hf", 0.2128, 0.6015, 0.7067], ["Hf", 0.8724, 0.9547, 0.6222], ["O", 0.0587, 0.7005, 0.719], ["O", 0.7722, 0.3449, 0.6187], ["O", 0.0256, 0.3354, 0.5749], ["O", 0.0275, 0.1474, 0.9596], ["O", 0.4729, 0.1354, 0.6626], ["O", 0.6924, 0.8348, 0.7735], ["Hf", 0.075, 0.5211, 0.581], ["Hf", 0.7523, 0.4295, 0.6762], ["O", 0.5222, 0.9748, 0.9149], ["Hf", 0.6568, 0.6298, 0.9024], ["O", 0.0629, 0.3331, 0.9006], ["Hf", 0.91, 0.4509, 0.9032], ["Ti", 0.6784, 0.9583, 0.9055], ["Hf", 0.1007, 0.1154, 0.5628], ["O", 0.501, 0.5452, 0.5177], ["O", 0.7786, 0.5413, 0.9466], ["O", 0.5221, 0.9369, 0.5159], ["O", 0.9887, 0.8176, 0.6514], ["O", 0.1092, 0.5661, 0.6492], ["O", 0.6303, 0.1261, 0.4817], ["Hf", 0.7379, 0.2126, 0.837], ["O", 0.0681, 0.557, 0.8765], ["O", 0.8881, 0.8609, 0.9853], ["O", 0.8207, 0.6098, 0.6933], ["Hf", 0.3925, 0.686, 0.8106], ["O", 0.2676, 0.7859, 0.6977], ["Hf", 0.328, 0.3345, 0.5621], ["O", 0.3702, 0.5838, 0.6662], ["O", 0.4354, 0.8513, 0.7869], ["O", 0.7102, 0.7984, 0.9066], ["O", 0.2447, 0.7658, 0.6072], ["O", 0.8793, 0.8936, 0.4786], ["O", 0.1484, 0.3745, 0.8142], ["O", 0.5638, 0.6391, 0.8384], ["O", 0.3053, 0.7265, 0.9138], ["O", 0.7001, 0.0254, 0.8479], ["Ti", 0.9672, 0.6603, 0.6659], ["Ti", 0.3337, 0.0677, 0.6284], ["Hf", 0.5005, 0.1989, 0.7303], ["O", 0.1316, 0.6195, 0.4734], ["O", 0.6875, 0.9836, 0.5995], ["O", 0.389, 0.3784, 0.9998], ["Ti", 0.7106, 0.5389, 0.804], ["O", 0.4945, 0.1932, 0.9566], ["Hf", 0.0786, 0.0692, 0.8991], ["O", 0.5263, 0.4892, 0.9075], ["O", 0.9064, 0.5675, 0.6129], ["O", 0.2252, 0.2219, 0.5173], ["O", 0.2396, 0.7852, 0.8291], ["O", 0.8915, 0.2565, 0.7991], ["O", 0.7959, 0.2739, 0.5164], ["O", 0.7181, 0.7516, 0.5121], ["O", 0.3365, 0.5385, 0.8579], ["Hf", 0.4218, 0.1228, 0.8991], ["O", 0.0386, 0.7004, 0.5611], ["O", 0.6179, 0.5861, 0.7484], ["Ti", 0.8823, 0.1379, 0.7067], ["O", 0.3575, 0.5886, 0.7553], ["O", 0.5473, 0.0145, 0.7289], ["O", 0.6012, 0.5258, 0.6537], ["O", 0.516, 0.6789, 0.9543], ["Hf", 0.6198, 0.8474, 0.5618], ["O", 0.6231, 0.1623, 0.7828], ["Ti", 0.3801, 0.582, 0.9191], ["O", 0.7545, 0.0428, 0.9502], ["Ti", 0.1553, 0.8331, 0.5651], ["O", 0.6536, 0.3937, 0.8181], ["O", 0.055, 0.695, 0.9543], ["O", 0.2402, 0.8059, 0.5116], ["O", 0.8905, 0.322, 0.7067], ["O", 0.2567, 0.2126, 0.605], ["O", 0.235, 0.0112, 0.6692], ["Hf", 0.4786, 0.3788, 0.8524], ["O", 0.3675, 0.3711, 0.4864], ["O", 0.1416, 0.4444, 0.7326], ["O", 0.083, 0.212, 0.7547], ["O", 0.3262, 0.2964, 0.8807], ["O", 0.9062, 0.369, 0.9751], ["O", 0.4251, 0.0379, 0.8362], ["Hf", 0.9823, 0.3814, 0.7638], ["O", 0.1697, 0.0771, 0.8379], ["Hf", 0.6941, 0.7467, 0.7168], ["Ti", 0.0066, 0.1032, 0.7967], ["O", 0.8872, 0.0478, 0.759], ["O", 0.4907, 0.3648, 0.5834], ["O", 0.9412, 0.0951, 0.8551], ["O", 0.8558, 0.5076, 0.7772], ["O", 0.0433, 0.0713, 0.5013], ["O", 0.3822, 0.8731, 0.9866], ["O", 0.0693, 0.8942, 0.8988], ["O", 0.793, 0.567, 0.8617], ["Hf", 0.1144, 0.8966, 0.6989], ["O", 0.8019, 0.7908, 0.5893], ["O", 0.7621, 0.878, 0.6762], ["O", 0.2541, 0.4984, 0.944], ["O", 0.2467, 0.4866, 0.5695], ["O", 0.3719, 0.3441, 0.7077], ["O", 0.1212, 0.961, 0.7615], ["Hf", 0.3945, 0.7624, 0.6447], ["O", 0.7467, 0.1122, 0.6769], ["O", 0.4531, 0.9333, 0.6203], ["O", 0.7295, 0.5447, 0.5595], ["O", 0.2396, 0.9998, 0.5753], ["O", 0.9114, 0.1323, 0.5896], ["O", 0.8104, 0.3196, 0.8849], ["Hf", 0.5662, 0.5291, 0.5821], ["Ti", 0.8521, 0.6543, 0.5608], ["Hf", 0.5847, 0.9735, 0.7941], ["O", 0.6154, 0.3487, 0.7113], ["Hf", 0.5986, 0.9858, 0.6638], ["O", 0.2625, 0.0581, 0.9354], ["Ti", 0.8655, 0.2845, 0.5736], ["Hf", 0.486, 0.4918, 0.7096], ["O", 0.5627, 0.2276, 0.8712], ["Hf", 0.1373, 0.7297, 0.8912], ["Hf", 0.2827, 0.9718, 0.7994]]}, "structure_after_r2scan": {"lattice_angstrom": [[10.99, 0.0, 0.0], [0.0, 10.99, 0.0], [0.0, 0.0, 29.581]], "sites_fractional": [["Si", 0.9795, 0.9932, 0.4595], ["Si", 0.2663, 0.2639, 0.4645], ["Si", 0.0134, 0.5344, 0.4662], ["Si", 0.2218, 0.7359, 0.4614], ["Si", 0.5368, 0.015, 0.4681], ["Si", 0.7341, 0.2295, 0.4685], ["Si", 0.4667, 0.4836, 0.469], ["Si", 0.7778, 0.7878, 0.4607], ["Ge", 0.1148, 0.3737, 0.4231], ["Si", 0.3824, 0.1215, 0.4235], ["Ge", 0.1183, 0.8769, 0.4158], ["Si", 0.3736, 0.6289, 0.4209], ["Ge", 0.6195, 0.3763, 0.4252], ["Si", 0.8706, 0.1336, 0.4174], ["Ge", 0.6252, 0.8784, 0.416], ["Si", 0.8762, 0.6341, 0.4184], ["Si", 0.999, 0.2508, 0.3718], ["Ge", 0.2548, 0.0034, 0.3725], ["Si", 0.9983, 0.7499, 0.3693], ["Ge", 0.2483, 0.5004, 0.3731], ["Si", 0.5007, 0.249, 0.3738], ["Ge", 0.7528, 0.0047, 0.3694], ["Si", 0.4986, 0.7473, 0.3721], ["Ge", 0.7481, 0.5006, 0.3741], ["Si", 0.1236, 0.1264, 0.3251], ["Si", 0.3764, 0.3736, 0.3251], ["Si", 0.1236, 0.6264, 0.3251], ["Si", 0.3764, 0.8736, 0.3251], ["Si", 0.6236, 0.1264, 0.3251], ["Si", 0.8764, 0.3736, 0.3251], ["Si", 0.6236, 0.6264, 0.3251], ["Si", 0.8764, 0.8736, 0.3251], ["Si", 0.9986, 0.0014, 0.2797], ["Si", 0.2514, 0.2486, 0.2797], ["Si", 0.9986, 0.5014, 0.2797], ["Si", 0.2514, 0.7486, 0.2797], ["Si", 0.4986, 0.0014, 0.2797], ["Si", 0.7514, 0.2486, 0.2797], ["Si", 0.4986, 0.5014, 0.2797], ["Si", 0.7514, 0.7486, 0.2797], ["Ge", 0.1236, 0.3736, 0.2332], ["Si", 0.3764, 0.1264, 0.2332], ["Ge", 0.1236, 0.8736, 0.2332], ["Si", 0.3764, 0.6264, 0.2332], ["Ge", 0.6236, 0.3736, 0.2332], ["Si", 0.8764, 0.1264, 0.2332], ["Ge", 0.6236, 0.8736, 0.2332], ["Si", 0.8764, 0.6264, 0.2332], ["Si", 0.9986, 0.2486, 0.1858], ["Ge", 0.2514, 0.0014, 0.1858], ["Si", 0.9986, 0.7486, 0.1858], ["Ge", 0.2514, 0.5014, 0.1858], ["Si", 0.4986, 0.2486, 0.1858], ["Ge", 0.7514, 0.0014, 0.1858], ["Si", 0.4986, 0.7486, 0.1858], ["Ge", 0.7514, 0.5014, 0.1858], ["Si", 0.1236, 0.1264, 0.1393], ["Si", 0.3764, 0.3736, 0.1393], ["Si", 0.1236, 0.6264, 0.1393], ["Si", 0.3764, 0.8736, 0.1393], ["Si", 0.6236, 0.1264, 0.1393], ["Si", 0.8764, 0.3736, 0.1393], ["Si", 0.6236, 0.6264, 0.1393], ["Si", 0.8764, 0.8736, 0.1393], ["Si", 0.0042, 0.0007, 0.0929], ["Si", 0.2503, 0.2455, 0.0944], ["Si", 0.004, 0.4959, 0.094], ["Si", 0.2477, 0.7537, 0.0928], ["Si", 0.5036, 0.9955, 0.0927], ["Si", 0.7497, 0.2487, 0.0946], ["Si", 0.503, 0.5005, 0.0917], ["Si", 0.7514, 0.7453, 0.0929], ["Ge", 0.1147, 0.3564, 0.0459], ["Si", 0.3781, 0.1251, 0.0496], ["Ge", 0.1259, 0.8784, 0.0419], ["Si", 0.3733, 0.6303, 0.0479], ["Ge", 0.6279, 0.3658, 0.0437], ["Si", 0.876, 0.1278, 0.05], ["Ge", 0.6237, 0.8644, 0.0433], ["Si", 0.8889, 0.6271, 0.0489], ["Si", 0.9776, 0.2473, 0.9968], ["Ge", 0.2752, 0.9973, 0.9944], ["Si", 0.9862, 0.7625, 0.9984], ["Ge", 0.2624, 0.4762, 0.0062], ["Si", 0.474, 0.2622, 0.0023], ["Ge", 0.7805, 0.979, 0.0034], ["Si", 0.4711, 0.7656, 0.9978], ["Ge", 0.7874, 0.4786, 0.0035], ["Ti", 0.1742, 0.4104, 0.8734], ["O", 0.0264, 0.9419, 0.5793], ["O", 0.526, 0.706, 0.5901], ["O", 0.5411, 0.7906, 0.6841], ["O", 0.3363, 0.1368, 0.7586], ["O", 0.9556, 0.5227, 0.5171], ["O", 0.9764, 0.0334, 0.6737], ["Hf", 0.2548, 0.304, 0.7616], ["O", 0.4057, 0.3728, 0.7911], ["Hf", 0.2077, 0.5988, 0.7057], ["Hf", 0.8712, 0.9499, 0.6204], ["O", 0.0553, 0.6991, 0.7182], ["O", 0.7743, 0.3443, 0.6194], ["O", 0.0213, 0.3407, 0.5735], ["O", 0.0242, 0.1504, 0.9604], ["O", 0.4702, 0.1288, 0.66], ["O", 0.6854, 0.8315, 0.7726], ["Hf", 0.0772, 0.5238, 0.5797], ["Hf", 0.7475, 0.4229, 0.6777], ["O", 0.519, 0.9758, 0.9146], ["Hf", 0.6497, 0.6273, 0.9026], ["O", 0.0542, 0.33, 0.8995], ["Hf", 0.9011, 0.446, 0.9039], ["Ti", 0.6749, 0.9575, 0.9048], ["Hf", 0.1009, 0.1115, 0.5618], ["O", 0.5044, 0.5409, 0.5167], ["O", 0.7702, 0.5396, 0.947], ["O", 0.527, 0.9348, 0.5145], ["O", 0.9878, 0.8128, 0.6493], ["O", 0.1059, 0.5638, 0.6479], ["O", 0.6331, 0.1242, 0.4806], ["Hf", 0.7254, 0.2124, 0.8362], ["O", 0.0582, 0.5556, 0.8777], ["O", 0.8831, 0.8614, 0.9849], ["O", 0.817, 0.6028, 0.6914], ["Hf", 0.3854, 0.682, 0.8115], ["O", 0.2617, 0.7829, 0.6921], ["Hf", 0.3268, 0.3305, 0.5605], ["O", 0.3665, 0.577, 0.6661], ["O", 0.4288, 0.8469, 0.7875], ["O", 0.7021, 0.7965, 0.9044], ["O", 0.251, 0.7524, 0.6011], ["O", 0.8787, 0.8911, 0.4768], ["O", 0.1396, 0.3806, 0.8144], ["O", 0.5559, 0.632, 0.8379], ["O", 0.2927, 0.7266, 0.9182], ["O", 0.6925, 0.0251, 0.8468], ["Ti", 0.9629, 0.6568, 0.6649], ["Ti", 0.3293, 0.0621, 0.6263], ["Hf", 0.4962, 0.1908, 0.7265], ["O", 0.1351, 0.6181, 0.4723], ["O", 0.6841, 0.9766, 0.5988], ["O", 0.3906, 0.3817, 0.9959], ["Ti", 0.7068, 0.5352, 0.804], ["O", 0.4919, 0.1934, 0.9558], ["Hf", 0.0742, 0.0687, 0.9007], ["O", 0.5171, 0.4908, 0.9086], ["O", 0.9078, 0.5742, 0.6098], ["O", 0.2249, 0.2189, 0.5154], ["O", 0.2354, 0.7855, 0.8316], ["O", 0.8867, 0.253, 0.8002], ["O", 0.7957, 0.274, 0.5158], ["O", 0.7202, 0.7438, 0.5093], ["O", 0.3268, 0.5439, 0.8607], ["Hf", 0.4174, 0.1223, 0.899], ["O", 0.0412, 0.7008, 0.5575], ["O", 0.6163, 0.5814, 0.7475], ["Ti", 0.875, 0.1322, 0.7066], ["O", 0.3496, 0.5944, 0.7545], ["O", 0.5419, 0.0065, 0.7272], ["O", 0.5968, 0.5166, 0.6533], ["O", 0.5103, 0.6827, 0.9537], ["Hf", 0.6229, 0.8399, 0.5594], ["O", 0.6153, 0.1587, 0.7808], ["Ti", 0.3706, 0.5837, 0.9226], ["O", 0.7514, 0.0418, 0.9494], ["Ti", 0.1581, 0.8293, 0.5622], ["O", 0.6469, 0.3904, 0.8172], ["O", 0.0456, 0.6939, 0.9557], ["O", 0.242, 0.8083, 0.5084], ["O", 0.8866, 0.3144, 0.7077], ["O", 0.2523, 0.2082, 0.6028], ["O", 0.2268, 0.011, 0.6668], ["Hf", 0.4708, 0.3843, 0.8534], ["O", 0.367, 0.3702, 0.4851], ["O", 0.1376, 0.4405, 0.7313], ["O", 0.0825, 0.2104, 0.7584], ["O", 0.3196, 0.2981, 0.8798], ["O", 0.9014, 0.3688, 0.9756], ["O", 0.4203, 0.0345, 0.8365], ["Hf", 0.9804, 0.3769, 0.7645], ["O", 0.164, 0.0745, 0.8393], ["Hf", 0.6911, 0.7425, 0.7163], ["Ti", 0.9989, 0.1044, 0.7988], ["O", 0.8841, 0.0453, 0.7594], ["O", 0.4901, 0.3585, 0.581], ["O", 0.9364, 0.0913, 0.8568], ["O", 0.8513, 0.5021, 0.7767], ["O", 0.0445, 0.0644, 0.5007], ["O", 0.3825, 0.877, 0.9859], ["O", 0.0634, 0.8937, 0.9005], ["O", 0.7849, 0.5623, 0.8619], ["Hf", 0.111, 0.8933, 0.6978], ["O", 0.8049, 0.7921, 0.5842], ["O", 0.7611, 0.871, 0.6749], ["O", 0.2422, 0.4966, 0.945], ["O", 0.2474, 0.483, 0.5684], ["O", 0.3698, 0.3391, 0.708], ["O", 0.1262, 0.9546, 0.76], ["Hf", 0.3932, 0.753, 0.6424], ["O", 0.7384, 0.1075, 0.6771], ["O", 0.4463, 0.926, 0.6204], ["O", 0.731, 0.5396, 0.5584], ["O", 0.2417, 0.9955, 0.573], ["O", 0.9123, 0.1306, 0.5885], ["O", 0.8008, 0.3169, 0.8845], ["Hf", 0.5682, 0.522, 0.5811], ["Ti", 0.8523, 0.6507, 0.5563], ["Hf", 0.5769, 0.9709, 0.7932], ["O", 0.6101, 0.3437, 0.7121], ["Hf", 0.5941, 0.9767, 0.6623], ["O", 0.2586, 0.0582, 0.9362], ["Ti", 0.8649, 0.2834, 0.5732], ["Hf", 0.4813, 0.4872, 0.7106], ["O", 0.5536, 0.2289, 0.8696], ["Hf", 0.1268, 0.7275, 0.8943], ["Hf", 0.2746, 0.9629, 0.8027]]}, "definitions": "The barrier for holes is the channel's valence edge less the insulator's, and that for electrons is the insulator's conduction edge less the channel's. By our own rule, the glass's valence edge passes over one filled level for every 20 anions, which in oxides usually puts it 0.2 to 0.7 eV under the highest, and with nitrogen can put it further. Its conduction edge passes over up to as many empty levels that are spread over fewer than ten atoms.", "run_times": ["r²SCAN and HSE06 on the channel's crystal in our DFT code (8 atoms): 120 s on 16 vCPUs (Intel Xeon).", "melt, quench and vibrations of the glass with PET-MAD, 6 runs (99 atoms): 1,071 to 1,687 s each on 4 vCPUs (AMD EPYC, Intel Xeon).", "r²SCAN relaxation of the glass in our DFT code, 6 runs (99 atoms): 210 to 593 s each on 16 vCPUs (AMD EPYC).", "levels of the glass in our DFT code, once with HSE06 and twice with dielectric-dependent PBE0, 6 runs (99 atoms): 359 to 707 s each on 16 vCPUs (AMD EPYC, Intel Xeon).", "melt and quench of the insulator on the channel with PET-MAD, 10 runs (215 atoms): 552 to 2,892 s each on 16 vCPUs (AMD EPYC, Intel Xeon).", "r²SCAN relaxation of the stack in our DFT code, 10 runs (215 atoms): 190 to 513 s each on 16 vCPUs (AMD EPYC, Intel Xeon)."]}